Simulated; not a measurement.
{"formula": "Sn4As6P", "space_group": "Cc", "property": "orbital make-up of the electronic states", "method": {"name": "r²SCAN+rVV10, with Löwdin's projections of the states", "program": "our DFT code", "known_error": "In our tests on 61 crystals, our DFT code and VASP agreed within 0.05 eV on a centre and 1 point on a share nine times in ten, but another choice of orbitals often changes a share by 10 to 60% of itself, and typically moves a centre by 0.1 eV, or by 0.3 for an early metal's d and 0.7 for a metal's p."}, "notes": ["Our DFT code projects the states on free atoms' orbitals, made orthogonal by Löwdin's method, and our own script averages over energy, so counts and shares are approximate.", "A shell's centre is the mean energy of the middle 80% of its filled states, over all its element's atoms, and its marks are the means around their 10% and 90% points. Its count includes its share of the bonds, so a formally empty shell has one too.", "Energies are from the Fermi level, and states are counted down to −17 eV. A shell may have gaps between its marks, so its centre is a mean and needn't be a level. Weight in a distant band can pull a mark far out, and the centre too.", "Densities of states are of both spins, and are converged to about 5%, except beside narrow peaks and in dips. Those at the Fermi level are averaged over about 0.1 eV, so beside a steep edge they take in its tail.", "The rest of the states lies in shells that aren't named, such as most elements' outer s, or in no orbital, as between the atoms.", "These states are calculated without spin–orbit coupling, which would split Sn 5p."], "values": {"filled_shells": {"Sn 5s": {"electrons_per_atom": 1.5, "centre_eV": -7.52, "lower_mark_eV": -12.0, "upper_mark_eV": -2.4}, "Sn 5p": {"electrons_per_atom": 2.2, "centre_eV": -4.31, "lower_mark_eV": -11.6, "upper_mark_eV": -1.3}, "As 4s": {"electrons_per_atom": 1.7, "centre_eV": -10.98, "lower_mark_eV": -13.3, "upper_mark_eV": -4.6}, "As 4p": {"electrons_per_atom": 3.4, "centre_eV": -3.6, "lower_mark_eV": -7.6, "upper_mark_eV": -1.4}, "P 3p": {"electrons_per_atom": 3.2, "centre_eV": -6.05, "lower_mark_eV": -12.1, "upper_mark_eV": -2.8}}, "states_at_the_fermi_level_per_eV_per_atom": 0.27, "mean_states_per_eV_per_atom_in_ranges_from_the_fermi_level": {"−1.5 to 0 eV": 0.23, "−0.3 to 0 eV": 0.29, "0 to 0.3 eV": 0.25, "0 to 1.5 eV": 0.42}, "shares_at_the_fermi_level_percent": {"As 4p": 44, "Sn 5p": 23, "Sn 5s": 19, "As 4s": 8, "P 3p": 1, "the rest": 5}, "states_at_the_fermi_level_per_eV_per_atom_of_its_element": {"Sn 5s": 0.14, "Sn 5p": 0.17, "As 4s": 0.042, "As 4p": 0.22, "P 3p": 0.041}}, "structure": {"cell": {"a": 13.656, "b": 7.16, "c": 12.943, "beta": 114.2}, "sites": [["Sn", "4a", 0, 0.0687, 0], ["Sn", "4a", 0.1257, 0.2564, 0.3317], ["Sn", "4a", 0.3077, 0.4094, 0.6986], ["Sn", "4a", 0.3246, 0.1246, 0.0078], ["As", "4a", 0.1037, 0.4936, 0.6718], ["As", "4a", 0.1352, 0.2894, 0.9529], ["As", "4a", 0.1568, 0.0138, 0.703], ["As", "4a", 0.3208, 0.2567, 0.5111], ["As", "4a", 0.3859, 0.2307, 0.2238], ["As", "4a", 0.4476, 0.2377, 0.8896], ["P", "4a", 0.0678, 0.2405, 0.761]], "relaxed_in": "r²SCAN+rVV10", "starting_structure": "a calculated one from the Alexandria database"}, "ground_state": {"method": "r²SCAN+rVV10", "program": "our DFT code", "energy_above_hull_meV_per_atom": 109, "magnetic_order": "none"}, "notes_on_the_results": {"notes": ["Within 1.5 eV of the Fermi level the density of states, per eV and atom and averaged over about 0.1 eV, is highest (0.61) at +1.05 eV. Within 1.5 eV of the Fermi level it is lowest (0.054) at −0.40 eV."]}, "run_times": {"this_property": ["Our DFT code, r²SCAN+rVV10 single point with density of states (22 atoms, 6×6×6 k-mesh, 11×11×11 k-mesh for the density of states): 18 min on 16 vCPUs (Intel Xeon)."]}}